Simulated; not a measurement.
{"material": "amorphous SiO₂/largely crystalline HfO₂ with an oxide layer of Ho, at 10.9×10¹⁴ cations/cm²", "family": "thinner and thicker dipole layers between amorphous silica and largely crystalline hafnia", "design": {"dopant": "Ho", "codopant": null, "share": 50, "cations": 12}, "added_cations_1e14_per_cm2": {"Ho": 10.88}, "method": "Learned potentials made this structure. NEP89 quenched the two films, and PET-MAD relaxed them, and then, with every mass set to 25 u, melted the middle of the stack at 5000 K, held it at 3200 K for 4.5 ps, cooled it to 1400 K in 9 ps and then to 100 K, and relaxed it. r²SCAN in our DFT code at 500 eV (PAW, Γ point, dipole correction) then relaxed it for up to 12 steps, towards 0.12 eV/Å. Atoms tagged 0 stayed where the potentials put them, and those tagged 2 moved as one body. The undoped stacks' and crystalline oxides' values were calculated beforehand in our DFT code, with the same PAW files. A threshold shift is the vacuum step of a blank, which is the same stack with a layer of HfO₂, less this stack's. The learned potential is poor for open 4f shells, so it melted Y in place of Ho, and only the DFT relaxation tells the two apart. There Ho is trivalent, with its 4f electrons held in the core, so their levels are left out of the gap. The blank's layer has as many cations as this one. What HSE06 adds to the blank is taken from a blank with eight. No cell was tested for whether bonds still join the silica to the hafnia.", "check_against_measurements": "At this dose the method failed its check. With La, Al and Y, mean shifts from the blank were 0.37 V off, where predicting no shift gives 0.29, though the three came out in the measured order. From the stack with no layer, which wasn't the check's zero, they were 0.20 V off. The measured values were interpolated or scaled from other doses, and the other elements and quantities are unchecked at this one. No measured shift was compared for Ho.", "limits": "There is no silicon channel, gate metal or fixed charge, and the layer was put at the interface by hand. The potentials have no explicit long-range electrostatics. PET-MAD's energies favour large dipoles more than r²SCAN's do, so it probably exaggerates differences between layers. The slab's free faces can set its gap. The melt's height is fixed by an assumed volume for each oxide, which the added thickness mostly repeats.", "note": "This is one small glass. Its step scatters from glass to glass by 0.6 to 1.2 V, depending on the layer, so only the mean of many is a prediction. A state's shares are as our DFT code divides it among the atoms, and another division would give other shares.", "caution": "Some of these results are doubtful; see the notes after them.", "zero_of_the_shifts": "The blank only adds HfO₂ to HfO₂, which should shift nothing, yet its vacuum step lies 0.41 ± 0.05 V from that of the stack with no layer, for an unknown cause. So the zero of these shifts is unsure by about that much, and those from the blank were mostly more negative than the measured ones.", "threshold_shift_of_all_cells_V": {"mean": -0.715, "standard_error": 0.075, "cells": 128, "mean_from_the_stack_with_no_layer": -0.305}, "r2SCAN": {"vacuum_step_hafnia_less_silica_eV": -0.717, "slab_gap_eV": 4.165, "highest_filled_state_shares": {"Si": 0.02, "O": 0.94, "Hf": 0.01, "Ho": 0.04}, "lowest_empty_state_shares": {"Si": 0.01, "O": 0.47, "Hf": 0.44, "Ho": 0.08}, "threshold_shift_V": -1.08, "largest_force_left_eV_per_angstrom": 0.607, "dopants": {"Ho": {"effective_coordination_number": 5.61, "oxygen_bond_angstrom": 2.299, "share_of_its_oxygens_on_Si": 0.34, "share_of_its_oxygens_on_Hf": 0.64}}, "Si_O_Si_bridges": 42, "oxygens_on_one_Si": 12, "O_O_bonds": 0}, "structure_from_the_learned_potentials": {"cell_angstrom": [10.5, 10.5, 31.0], "elements": "Si O Si O O O O Si Si Si O Si Si O O O O O Si O O O Si Si O O Si O O Si Si O Si O O O O O Si O O Si O O O O O Si Si O O O O Si Si O O O O O O Si Si O O O O Si O Si O O O Hf Hf O Hf Hf O Hf Hf O O O O O O O O O Hf Hf Hf O O O O O O O Hf Hf Hf Hf O O O O Hf O O O Hf O O Hf O O O O O Hf O O O O O Hf O O O O Hf O Hf Hf Hf Hf O O O O O Hf O O Ho O O Ho O O Ho O Ho O O O O O Ho Ho Ho Ho Ho O O O Ho Ho O Ho O O", "tags": "111110010000110110011101010101100001001110000101001011000001110010111011222111211211211111222111121211121212111112122212112122121112111112111221111111111111111111111111111111", "positions_angstrom": [[6.467, 6.683, 9.908], [8.513, 9.311, 12.196], [2.131, 4.213, 10.815], [5.896, 9.836, 12.109], [7.342, 0.137, 10.13], [4.228, 0.771, 6.149], [3.615, 0.023, 8.503], [0.039, 6.4, 10.323], [8.544, 1.323, 6.264], [1.654, 8.799, 6.769], [7.317, 7.693, 6.246], [6.32, 3.353, 6.301], [6.94, 3.441, 14.768], [7.896, 3.645, 9.348], [10.498, 6.438, 8.69], [0.223, 7.798, 11.016], [9.244, 5.456, 10.647], [3.289, 8.769, 6.6], [4.272, 9.977, 7.118], [7.095, 8.016, 10.515], [4.779, 8.11, 13.779], [6.448, 5.53, 11.131], [1.027, 1.058, 5.98], [6.288, 3.4, 9.198], [3.034, 5.487, 8.166], [5.345, 4.64, 8.842], [7.544, 6.204, 6.888], [7.651, 9.069, 14.64], [8.376, 9.32, 8.129], [7.177, 9.45, 11.258], [8.898, 3.874, 10.602], [3.107, 3.1, 7.275], [0.102, 6.146, 7.11], [7.594, 2.522, 5.716], [7.888, 10.376, 5.849], [10.116, 2.814, 10.614], [9.104, 5.886, 6.581], [1.35, 9.315, 8.31], [4.636, 9.587, 13.138], [9.852, 0.251, 9.943], [1.088, 5.42, 11.267], [2.081, 4.222, 7.81], [1.308, 1.248, 7.585], [0.946, 4.78, 6.803], [2.177, 1.953, 5.202], [3.272, 4.253, 14.787], [8.712, 1.345, 7.909], [6.487, 4.038, 11.844], [7.343, 9.203, 6.849], [6.665, 4.953, 6.308], [10.281, 9.431, 14.172], [1.139, 9.95, 5.722], [7.492, 4.884, 15.207], [4.145, 5.589, 9.307], [8.544, 0.18, 9.033], [5.803, 9.532, 7.24], [6.145, 2.661, 7.779], [0.892, 7.412, 6.46], [7.179, 6.339, 8.467], [5.968, 2.717, 15.901], [1.626, 3.76, 9.313], [0.219, 1.306, 10.823], [2.012, 0.276, 8.697], [4.918, 3.121, 5.464], [2.288, 3.132, 11.961], [10.025, 1.533, 5.62], [1.695, 0.874, 10.176], [8.879, 8.71, 13.662], [4.884, 6.999, 9.565], [3.613, 2.255, 5.975], [3.542, 5.01, 10.684], [7.953, 2.209, 14.393], [1.97, 9.654, 23.949], [8.976, 7.982, 25.08], [0.237, 5.546, 23.471], [8.944, 1.786, 20.796], [8.97, 2.618, 22.825], [0.936, 8.138, 15.657], [8.986, 4.556, 23.977], [3.579, 5.391, 19.591], [5.446, 7.971, 21.346], [7.227, 6.737, 25.207], [3.632, 1.538, 19.108], [7.322, 1.077, 22.666], [5.474, 1.59, 24.654], [0.182, 6.321, 21.465], [5.497, 4.388, 19.42], [3.792, 6.255, 21.496], [9.722, 7.73, 16.646], [7.232, 9.139, 17.221], [3.717, 0.255, 24.486], [7.218, 0.254, 24.498], [5.474, 7.991, 25.073], [3.728, 8.894, 21.761], [3.752, 3.616, 22.446], [1.441, 6.059, 15.888], [2.023, 4.281, 20.141], [3.729, 9.177, 25.79], [0.318, 1.218, 18.898], [8.977, 1.586, 24.67], [0.244, 0.321, 20.762], [1.856, 4.059, 16.215], [3.718, 0.358, 20.762], [3.737, 5.549, 23.47], [0.491, 3.813, 17.94], [1.976, 1.59, 24.652], [7.16, 6.282, 21.528], [1.965, 7.084, 23.273], [7.172, 0.513, 20.618], [3.654, 1.083, 22.677], [1.996, 9.756, 20.205], [3.276, 4.29, 17.857], [1.977, 2.676, 22.857], [5.487, 4.563, 23.967], [0.201, 8.903, 21.684], [0.216, 0.252, 24.497], [5.467, 7.083, 23.267], [3.726, 6.735, 25.21], [5.498, 1.636, 21.038], [0.222, 9.172, 25.798], [5.474, 7.054, 19.489], [8.961, 7.952, 21.301], [7.216, 9.175, 25.798], [2.318, 2.067, 16.91], [1.986, 4.56, 23.968], [0.227, 6.732, 25.216], [7.233, 3.652, 22.383], [7.242, 5.547, 23.469], [0.212, 3.63, 22.43], [0.95, 9.968, 16.585], [5.516, 6.984, 16.474], [5.476, 9.655, 23.938], [2.821, 0.241, 16.113], [8.754, 7.011, 19.529], [1.898, 2.57, 18.969], [7.086, 5.615, 19.69], [5.498, 2.64, 22.852], [1.973, 7.986, 25.078], [4.761, 0.252, 16.936], [7.058, 1.466, 18.755], [0.154, 1.076, 22.676], [8.979, 7.079, 23.272], [8.97, 9.65, 23.952], [1.977, 7.901, 21.273], [4.762, 0.354, 14.23], [8.951, 1.002, 16.552], [1.231, 9.242, 12.318], [8.068, 3.663, 11.98], [2.135, 6.893, 19.465], [7.621, 7.103, 15.8], [5.829, 2.991, 10.732], [5.882, 3.704, 13.332], [0.137, 5.551, 19.397], [9.043, 9.8, 19.942], [9.04, 2.424, 18.431], [9.152, 7.094, 13.859], [0.411, 3.64, 14.786], [8.568, 4.427, 19.166], [3.252, 9.776, 12.342], [1.571, 7.482, 13.771], [10.206, 1.507, 14.584], [5.204, 2.528, 18.049], [6.763, 0.455, 15.688], [3.854, 6.756, 15.088], [0.366, 5.636, 13.668], [0.211, 0.886, 12.362], [7.209, 8.988, 21.57], [2.981, 8.55, 16.113], [5.24, 8.733, 17.845], [3.581, 2.432, 13.557], [1.876, 1.751, 20.944], [9.363, 9.657, 17.694], [5.359, 9.747, 19.965], [2.094, 1.108, 14.484]]}, "structure_after_r2SCAN": {"cell_angstrom": [10.5, 10.5, 31.0], "elements": "Si O Si O O O O Si Si Si O Si Si O O O O O Si O O O Si Si O O Si O O Si Si O Si O O O O O Si O O Si O O O O O Si Si O O O O Si Si O O O O O O Si Si O O O O Si O Si O O O Hf Hf O Hf Hf O Hf Hf O O O O O O O O O Hf Hf Hf O O O O O O O Hf Hf Hf Hf O O O O Hf O O O Hf O O Hf O O O O O Hf O O O O O Hf O O O O Hf O Hf Hf Hf Hf O O O O O Hf O O Ho O O Ho O O Ho O Ho O O O O O Ho Ho Ho Ho Ho O O O Ho Ho O Ho O O", "tags": "111110010000110110011101010101100001001110000101001011000001110010111011222111211211211111222111121211121212111112122212112122121112111112111221111111111111111111111111111111", "positions_angstrom": [[6.448, 6.735, 9.864], [8.304, 9.606, 12.078], [2.159, 4.216, 10.776], [5.628, 9.506, 11.83], [7.221, 0.191, 9.994], [4.228, 0.771, 6.149], [3.615, 0.023, 8.503], [0.029, 6.404, 10.306], [8.544, 1.323, 6.264], [1.654, 8.799, 6.769], [7.317, 7.693, 6.246], [6.32, 3.353, 6.301], [6.2, 3.846, 14.635], [7.882, 3.766, 9.309], [10.498, 6.438, 8.69], [0.044, 7.713, 11.202], [9.265, 5.452, 10.808], [3.289, 8.769, 6.6], [4.272, 9.977, 7.118], [7.195, 8.033, 10.401], [4.702, 8.3, 14.064], [6.412, 5.584, 11.062], [1.027, 1.058, 5.98], [6.284, 3.467, 9.139], [3.034, 5.487, 8.166], [5.344, 4.697, 8.75], [7.544, 6.204, 6.888], [7.312, 9.506, 14.482], [8.376, 9.32, 8.129], [7.024, 9.486, 11.092], [8.818, 3.891, 10.625], [3.107, 3.1, 7.275], [0.102, 6.146, 7.11], [7.594, 2.522, 5.716], [7.888, 10.376, 5.849], [10.025, 2.834, 10.536], [9.104, 5.886, 6.581], [1.35, 9.315, 8.31], [4.514, 9.596, 13.031], [9.815, 0.232, 9.974], [1.162, 5.488, 11.136], [2.081, 4.222, 7.81], [1.308, 1.248, 7.585], [0.946, 4.78, 6.803], [2.177, 1.953, 5.202], [2.61, 4.548, 14.54], [8.712, 1.345, 7.909], [6.319, 4.081, 11.724], [7.343, 9.203, 6.849], [6.665, 4.953, 6.308], [9.951, 9.553, 14.108], [1.139, 9.95, 5.722], [6.591, 5.338, 15.016], [4.154, 5.616, 9.286], [8.544, 0.18, 9.033], [5.803, 9.532, 7.24], [6.145, 2.661, 7.779], [0.892, 7.412, 6.46], [7.179, 6.339, 8.467], [5.038, 3.058, 15.522], [1.621, 3.737, 9.29], [0.161, 1.355, 10.814], [2.012, 0.276, 8.697], [4.918, 3.121, 5.464], [2.267, 3.084, 11.864], [10.025, 1.533, 5.62], [1.635, 0.866, 10.177], [8.51, 8.989, 13.563], [4.868, 7.048, 9.525], [3.613, 2.255, 5.975], [3.589, 4.994, 10.657], [7.365, 2.744, 14.482], [0.55, 9.969, 23.19], [7.556, 8.298, 24.32], [-1.183, 5.861, 22.711], [7.545, 2.163, 20.121], [7.549, 2.979, 22.097], [0.258, 8.214, 15.627], [7.566, 4.871, 23.217], [2.188, 5.731, 18.941], [4.097, 8.316, 20.676], [5.807, 7.052, 24.448], [2.085, 1.551, 18.148], [5.796, 1.414, 21.892], [4.055, 1.905, 23.894], [-1.242, 6.662, 20.616], [4.134, 4.792, 18.803], [2.272, 6.558, 20.786], [8.922, 7.772, 16.502], [6.266, 9.412, 16.753], [2.298, 0.57, 23.727], [5.799, 0.569, 23.738], [4.054, 8.306, 24.313], [2.328, 9.209, 21.011], [2.337, 3.941, 21.696], [0.58, 6.198, 15.737], [0.624, 4.643, 19.454], [2.309, 9.492, 25.03], [-1.028, 1.534, 18.354], [7.557, 1.901, 23.91], [-1.107, 0.626, 20.145], [0.97, 4.263, 15.617], [2.319, 0.599, 20.039], [2.317, 5.864, 22.71], [-0.865, 4.134, 17.319], [0.556, 1.905, 23.892], [5.757, 6.622, 20.662], [0.546, 7.399, 22.513], [5.881, 0.791, 19.901], [2.405, 1.389, 21.909], [0.574, 10.055, 19.538], [2.083, 4.162, 17.394], [0.559, 3.027, 22.135], [4.067, 4.878, 23.207], [-1.191, 9.202, 21.028], [-1.204, 0.567, 23.737], [4.047, 7.398, 22.507], [2.307, 7.05, 24.45], [4.081, 2.114, 20.019], [-1.198, 9.487, 25.038], [3.855, 7.457, 18.894], [7.574, 8.227, 20.557], [5.796, 9.49, 25.038], [0.529, 2.264, 16.144], [0.566, 4.875, 23.208], [-1.193, 7.047, 24.457], [5.815, 3.971, 21.671], [5.822, 5.862, 22.71], [-1.201, 3.968, 21.699], [0.128, 9.949, 16.635], [4.828, 6.949, 16.554], [4.056, 9.97, 23.178], [1.807, 0.523, 16.206], [7.354, 7.454, 18.709], [0.502, 2.925, 18.34], [5.626, 6.126, 18.629], [4.081, 2.951, 22.061], [0.553, 8.301, 24.318], [3.83, 0.614, 16.476], [5.925, 1.637, 17.987], [-1.219, 1.466, 21.965], [7.56, 7.394, 22.512], [7.55, 9.965, 23.192], [0.551, 8.17, 20.517], [4.767, 0.572, 13.714], [8.173, 1.164, 16.151], [1.023, 9.378, 12.412], [7.89, 3.642, 11.941], [0.748, 7.228, 18.658], [6.738, 7.522, 15.444], [5.762, 3.007, 10.606], [5.448, 3.906, 13.078], [-1.303, 6.063, 18.369], [7.689, 10.157, 19.358], [7.794, 2.796, 17.809], [8.619, 7.361, 13.676], [-0.307, 3.99, 14.047], [7.1, 4.86, 18.251], [3.076, 9.506, 12.365], [1.208, 7.592, 13.762], [9.477, 1.907, 14.451], [4.034, 2.736, 17.825], [6.018, 0.805, 15.512], [3.226, 6.902, 14.883], [-0.23, 6.022, 13.176], [0.023, 1.005, 12.36], [5.852, 9.329, 20.886], [2.324, 8.678, 16.001], [4.251, 9.052, 17.328], [3.362, 2.461, 13.619], [0.613, 2.061, 20.264], [8.441, 9.869, 17.264], [4.055, 10.12, 19.316], [1.928, 1.042, 14.319]]}, "notes_on_the_results": {"known_limit": "Where our DFT code holds a lanthanide's 4f shell in the core, it uses pslibrary's PAW files with an added f projector. That projector was set by agreement with VASP, so a repeat in VASP isn't wholly independent. "}, "run_times": ["melt and quench of 2 cells with the learned potential PET-MAD, 64 runs (174 atoms): 2,765 to 5,926 s each on 4 vCPUs (AMD EPYC, Intel Xeon).", "r²SCAN relaxation in our DFT code, 128 runs (174 atoms): 174 to 1,104 s each on 16 vCPUs (AMD EPYC, Intel Xeon).", "HSE06 single point in our DFT code, 4 runs (174 atoms): 585 to 1,023 s each on 16 vCPUs (AMD EPYC, Intel Xeon)."]}